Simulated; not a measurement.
{"step": "Rh(CH2CHCH2)(CO)2* → Rh(CH2CHCH2)(CO)* + CO*", "covered_by": "CH2CHCH2*, 2 in the cell, or 1.9 a nm²", "face": "Rh(211)", "about": "Part of a network of reactions for the thermal atomic layer deposition of Rh on itself. The slab was cut from the crystal at rev-vdW-DF2's lattice (a = 3.811 Å), and is 8.4 Å thick, with its lowest 50% of atoms held. It has (111) terraces three atoms wide, between (100) steps. In rev-vdW-DF2's tests of this slab with Cl, CO and an adatom, a finer k-mesh than the energies' moved an energy of adsorption by up to 0.02 eV (1.3%), a wider cell (where the site was the same) by 0.006 eV (0.4%), and more held layers by 0.03 eV (1.7%), where the percentages are of those energies' mean size. The clean slab has no moment in rev-vdW-DF2, but r²SCAN+rVV10 has a magnetic state that is 2 meV an atom lower, which isn't used.", "method": "Plane-wave PAW DFT in our DFT code. rev-vdW-DF2 made the structures and vibrations, from starts that learned potentials proposed, and r²SCAN+rVV10, optB88-vdW and RPBE are single points on those structures. optB88-vdW is close kin to rev-vdW-DF2, so their agreement shows little. RPBE has no dispersion, so it binds large fragments too weakly, to the slab and to each other. A star marks what is adsorbed. Energies are electronic, with no zero-point energy unless they say so. PET-MAD ran with D3 dispersion. The slab is Rh72, with its lowest 36 atoms held, in a cell of 1.07 nm² by 25 Å, with a dipole correction. Its k-mesh is 2×2 shifted for structures and 3×3 for energies, which are extrapolated from a Gaussian smearing of 0.2 eV. Each energy had a search for lower electronic states. rev-vdW-DF2's also tested for a magnet, and the other methods have spin only where it found one. In a bond or a structure the slab's atoms are marked (s) and the layer's (l), and z is from the slab's highest atom under the layer alone. Atoms count as bonded within 1.22 times the sum of their covalent radii plus 0.1 Å, and hollows of different stacking aren't told apart. Wavenumbers are with the slab held still, so by the reduced mass the stretch of a bond to one of its atoms is too low, by up to about half where that atom is much the lighter. The layer is held still too, so the stretch of a heavy atom's bond to one of its light atoms can be several times too low. The layer's copies are spectators, and whatever the equation names is added to them. Every structure has that same count, which stay whole on the slab but are arranged anew, and its energy is taken against the layer alone, as its own search arranged it, which needn't be the lowest way. What is added can squeeze the spectators into the rest of a small cell, which can cost more than on a wide face at this coverage. Only a metal atom that is added, bare or in a complex, may bond to spectators, and not if one of its ligands is their like. Any other bond to one counts as another species, and so as another step. Whether such a layer would form, or last at a process's temperature, isn't tested here. Each reactant and product is at its lowest found, in a cell of its own with the whole layer. But Rh(CH2CHCH2)(CO)2* was sought by landing the free molecule, so a lower form may lie behind a barrier. A path may pass through such a form, and the values still count from the given one.", "the_layer_alone_in_rev-vdW-DF2": {"copies_by_their_bonds": {"C to 1 Rh (×2); C to 2 Rh": 2}}, "search": "The learned potential PET-MAD began 18 scans and 40 guesses with the bonds half made, tried tops in 80 further arrangements of the spectators, and refined the lowest. DFT tried 3 of its lowest paths, and a lower one may exist. Moves between sites, of the spectators too, are taken to be faster than the step.", "known_errors": ["Against 15 barriers of small molecules on Ru, Rh, Ir and NiAl, derived from measurements (three are those of functionals that match molecular beams, one of them RPBE), the mean absolute error was 0.41 eV (46% of the mean size) in rev-vdW-DF2, 0.50 (55%) in r²SCAN+rVV10, 0.35 (39%) in optB88-vdW and 0.16 (18%) in RPBE. On average rev-vdW-DF2 put the 7 from the gas 0.56 eV (77%) too low, the 5 splittings on the surface 0.29 eV (31%) too low and the 3 recombinations 0.28 eV (22%) too high. In rev-vdW-DF2, 29 differences between them of over 0.2 eV (0.87 on average) were 58% off, and 86% had the right sign. So rev-vdW-DF2 missed our pass mark (0.2 eV and 25%, with differences under 50% off and 85% right in sign). RPBE met it. Trends between faces are barely tested. No measured case had a halogen, a precursor or a large ligand, or was on Mo or a silicide.", "In all 26 whole reactions that were checked against tabulated enthalpies (of metal halides, carbonyls and RuO₄), all four methods put the way from the gaseous precursor to the film too far uphill, by a mean 1.6 to 1.9 eV a molecule (47% to 57% of the mean size). Their spread doesn't show this error, and how it's shared among the steps is unknown.", "That check is of clean faces. Among spectators only two values were checked, water's binding among O on Ru and CO's barrier to burning among O on Rh (with 0.44 of a layer, against the measured 0.5), and the mean absolute error was 0.18 eV (20% of the mean size) in rev-vdW-DF2, 0.33 (37%) in r²SCAN+rVV10, 0.18 (21%) in optB88-vdW and 0.27 (30%) in RPBE. These are too few for a pass.", "A lower arrangement may exist. A fragment that is no step's reactant has seldom had such a start.", "Of 161 random states and tops on covered faces, a search twice as long from another seed found one lower by over 0.1 eV for 29 (18%), by 1.12 eV at most, and only a higher one for 25. It found one for 1 of the 2 that had none.", "In 14 random cases with no spin in the narrower cells, VASP's r²SCAN+rVV10 gave the saddles' heights over their two ends within 0.008 eV of this program's on average (1.0% of their mean size), and 0.04 eV at worst."], "outcome": "The top is a saddle that was converged on DFT's forces, with a negative curvature along its mode. DFT relaxations from its two sides gave the structures before and after it. Those could stop at 0.05 eV/Å, so either may be a shelf and no true minimum.", "top_above_the_reactants_eV": {"covered": {"rev-vdW-DF2": 0.24, "r²SCAN+rVV10": 0.24, "optB88-vdW": 0.25, "RPBE": 0.23, "range": "0.02 eV, 8% of their mean size (0.01 eV without RPBE)"}, "clean": {"rev-vdW-DF2": 0.11, "r²SCAN+rVV10": 0.13, "optB88-vdW": 0.06, "RPBE": 0.05}}, "top_above_the_free_molecule_eV": {"covered": {"rev-vdW-DF2": -3.31, "r²SCAN+rVV10": -3.85, "optB88-vdW": -3.26, "RPBE": -0.71, "range": "3.14 eV, 113% of their mean size (0.59 eV without RPBE)", "signs": "agree"}, "clean": {"rev-vdW-DF2": -4.19, "r²SCAN+rVV10": -4.77, "optB88-vdW": -4.11, "RPBE": -2.25}}, "rise_of_the_top_from_the_clean_face_eV": {"rev-vdW-DF2": 0.88, "r²SCAN+rVV10": 0.92, "optB88-vdW": 0.85, "RPBE": 1.54, "range": "0.69 eV, 66% of their mean size (0.07 eV without RPBE)", "signs": "agree"}, "entrance": "PET-MAD pressed the molecule through the layer onto the slab and lifted it off in several ways, and DFT relaxed only the highest point of the lowest one or two, with the height of its centre held and springs that keep its bonds from stretching far, which can raise it. A point whose layer then moved by over 0.8 Å is passed over, so the easiest way in may be lower. It lay 4.6 Å from the slab, and at -0.24 eV against the free molecule in rev-vdW-DF2. So no clear barrier over the gas was seen, but the potential may hide one further in.", "rates": {"about": "By transition-state theory, at kT/h over the highest in free energy of the top and the two sides, with no tunnelling, diffusion or count of equivalent paths. Where two fragments meet, a constant is per site, and is to be multiplied by both coverages. The adsorbate's atoms vibrate harmonically on a rigid slab, with imaginary modes and those under 50 cm⁻¹ raised to that, which understates the entropy of what is loosely bound. They leave out the layer's own vibrations and the entropy of its arrangements. The products apart have no energy here, so no rise to them is counted.", "°C": [200, 300, 400], "forward": {"rev-vdW-DF2_zero_point_change_to_the_top_eV": -0.03, "rev-vdW-DF2_prefactor_over_the_top_at_300_°C_per_s": "1.4e+13", "log10_rate_constant_per_s": {"rev-vdW-DF2": [10.9, 11.3, 11.6], "r²SCAN+rVV10": [10.9, 11.4, 11.7], "optB88-vdW": [10.8, 11.2, 11.6], "RPBE": [11.0, 11.4, 11.7], "range": [0.2, 0.2, 0.1], "range_without_RPBE": [0.1, 0.2, 0.1]}}, "from_the_gas": {"about": "Of an ideal gas that is trapped at every collision, and then either leaves or takes this step, on 15 sites a nm². It assumes a free way to where the path begins, which may be a ready hole in the layer, so the real chance may be orders of magnitude lower.", "collisions_per_site_and_s_at_10_Pa": [5700.0, 5200.0, 4800.0], "log10_chance_per_collision_if_the_way_in_is_free": {"rev-vdW-DF2": [0.0, 0.0, 0.0], "r²SCAN+rVV10": [0.0, 0.0, 0.0], "optB88-vdW": [0.0, 0.0, 0.0], "RPBE": [0.0, -0.1, -0.3], "range": [0.0, 0.1, 0.3], "range_without_RPBE": [0.0, 0.0, 0.0]}}}, "in_rev-vdW-DF2": {"apart": {"Rh(CH2CHCH2)(CO)2*": "Rh to 5 Rh; C to 1 Rh (×4)"}, "along_the_path": {"before": {"eV_against_the_top_on_the_structures_mesh": -0.24, "parting_Rh1–C10_Å": 1.99, "bonded": "Rh to 5 Rh; C to 1 Rh (×4)"}, "top": {"eV_against_the_top_on_the_structures_mesh": 0.0, "parting_Rh1–C10_Å": 2.52, "bonded": "Rh to 5 Rh; C to 1 Rh (×3); C to 2 Rh"}, "after": {"eV_against_the_top_on_the_structures_mesh": -0.29, "parting_Rh1–C10_Å": 2.94, "bonded": "Rh to 5 Rh; C to 1 Rh (×3); C to 3 Rh"}}, "at_the_top": {"bonds_to_the_slab_Å": {"Rh1–Rh(s)": [2.66, 2.67, 2.68, 2.69, 2.76], "C2–Rh(s)": [2.08], "C5–Rh(s)": [2.23], "C10–Rh(s)": [1.88, 2.51], "C12–Rh(s)": [1.97]}, "own_bonds_Å": {"C2–C5": 1.46, "Rh1–C7": 2.09, "C5–C7": 1.46, "Rh1–C10": 2.52, "C10–O11": 1.18, "Rh1–C12": 1.98, "C12–O13": 1.19}, "bader_charge_e": -0.53, "bader_charges_e": {"Rh1": 0.24, "C2": -0.12, "C5": -0.08, "C7": -0.1, "C10": 0.8, "O11": -1.11, "C12": 0.78, "O13": -1.1}, "work_function_eV": {"the_layer_alone": 4.29, "with_it": 4.75}, "wavenumbers_cm-1": "244i 64 69 79 90 112 123 137 157 170 211 309 324 351 357 390 400 410 450 546 619 634 824 887 913 964 980 1131 1166 1312 1391 1397 1754 1828 2932 2941 2954 3009 3021", "to_the_nearest_spectators_Å": ["H8–H(l) 2.18", "C10–C(l) 3.23"], "structure_Å": "Rh1 0.00 0.00 0.88; C2 1.74 -3.62 1.96; H3 2.76 -3.27 2.16; H4 1.51 -4.58 2.46; C5 0.70 -2.61 2.07; H6 -0.24 -2.94 2.54; C7 1.03 -1.20 2.25; H8 2.10 -0.97 2.11; H9 0.62 -0.74 3.17; C10 0.97 2.30 1.18; O11 0.80 2.55 2.32; C12 -1.71 -0.35 1.81; O13 -2.09 -0.33 2.93; Rh(s) -1.04 0.96 -1.49; Rh(s) 1.07 -0.77 -1.46; Rh(s) 1.40 1.78 -0.58; Rh(s) -0.27 -2.52 0.07; Rh(s) -2.41 -0.74 0.01; Rh(s) 1.71 -4.24 -0.02; Rh(s) 1.72 4.36 -0.05; H(l) 4.19 -1.48 1.78; C(l) 3.98 2.98 2.15"}}, "run_times": ["a search for a fragment's layers with the learned potential PET-MAD (152 atoms): 5,100 s on 16 vCPUs (AMD EPYC).", "anneals by molecular dynamics, and relaxations with a learned potential, and not DFT (88 atoms): 55 s on one shared H100.", "relaxations with a learned potential, and not DFT (88 atoms): 1 s on one shared H100.", "rev-vdW-DF2 relaxation of a slab in our DFT code, 5 runs (88 atoms): 121 to 348 s each on 16 vCPUs (AMD EPYC).", "rev-vdW-DF2 single point on a slab in our DFT code, with a search for lower electronic states, 4 runs (88 to 101 atoms): 31 to 556 s each on 16 vCPUs (AMD EPYC, Intel Xeon).", "a search for a fragment's poses with the learned potential PET-MAD (85 atoms): 1,250 s on 16 vCPUs (AMD EPYC).", "a search for a step's saddles with the learned potential PET-MAD, 2 runs (85 to 101 atoms): 529 to 1,708 s each on 16 vCPUs (AMD EPYC, Intel Xeon).", "a search for a fragment's poses among spectators with the learned potential PET-MAD (101 atoms): 1,125 s on 16 vCPUs (AMD EPYC).", "rev-vdW-DF2 search for a saddle and its ends in our DFT code, with the learned potential PET-MAD choosing the steps (101 atoms): 1,059 s on 16 vCPUs (AMD EPYC).", "r²SCAN+rVV10 single point on a slab in our DFT code, with a search for lower electronic states, 2 runs (88 to 101 atoms): 226 to 365 s each on 16 vCPUs (Intel Xeon).", "optB88-vdW single point on a slab in our DFT code, with a search for lower electronic states, 2 runs (88 to 101 atoms): 53 to 167 s each on 16 vCPUs (AMD EPYC, Intel Xeon).", "RPBE single point on a slab in our DFT code, with a search for lower electronic states, 2 runs (88 to 101 atoms): 38 to 115 s each on 16 vCPUs (AMD EPYC, Intel Xeon).", "rev-vdW-DF2 force constants of an adsorbate by finite differences in our DFT code, 3 runs (101 atoms): 431 to 898 s each on 16 vCPUs (AMD EPYC)."]}